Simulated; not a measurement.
{"formula": "N2SeS2O2", "space_group": "C2/c", "property": "spin–orbit splittings at the band edges", "method": {"name": "r²SCAN with spin–orbit coupling", "program": "dft", "known_error": "In our tests on 11 semiconductors with no atom heavier than tellurium, r²SCAN's split-off energies were typically 5% under the measured ones (in Carrier and Wei, arXiv:cond-mat/0403409), while its gaps are usually too narrow, and its spin splittings have had only one test against measurement (Sakano et al., arXiv:1205.3005)."}, "notes": ["The bands, and so the gap, were made self-consistent with spin–orbit coupling, with no atom moved.", "The crystal has an inversion, which with time reversal keeps every level twofold, so no band's spins are split.", "Coordinates of k are in the reciprocal axes of the conventional cell."], "caution": "The crystal's structure or ground state is in some doubt; see the notes after the results.", "values": {"r²SCAN_gap_without_the_coupling_eV": 1.66, "r²SCAN_gap_with_the_coupling_eV": 1.66, "valence_top_at": "zone-boundary point k = (1, 0, 0)", "conduction_bottom_at": "near k = (1, 0.33, 0)", "valence_spin_splitting_meV": 0, "valence_spin_splitting_coefficient_α_eV_Å": 0, "conduction_spin_splitting_meV": 0, "conduction_spin_splitting_coefficient_α_eV_Å": 0}, "structure": {"cell": {"a": 16.159, "b": 4.429, "c": 6.869, "beta": 98.18}, "sites": [["N", "8f", 0.074, 0.0932, 0.1921], ["Se", "4e", 0, 0.3764, 0.25], ["S", "8f", 0.1579, 0.1686, 0.1234], ["O", "8f", 0.1778, 0.4893, 0.0999]], "relaxed_in": "r²SCAN+rVV10", "starting_structure": "a calculated one from the Materials Project"}, "ground_state": {"method": "r²SCAN+rVV10", "program": "dft", "energy_above_hull_meV_per_atom": 361, "magnetic_order": "none"}, "notes_on_the_results": {"notes": ["Without the coupling, neither edge is a threefold level that lies clear of the other bands, so no split-off energy is given.", "The remaining notes are on the crystal's structure and ground state.", "In our tests on crystals of molecules, so narrow a gap in r²SCAN+rVV10 was typically 25 to 40% narrower than HSE06's, which may itself be too narrow."]}, "run_times": {"this_property": ["r²SCAN single point, 2 runs (14 atoms): 8 s (48 k-points) and 22 s (196 k-points) on 4 vCPUs (Intel Xeon 6975P-C).", "r²SCAN single point with band energies (14 atoms, 48 k-points, bands at 89 k-points): 7 s on 16 vCPUs (Intel Xeon 6975P-C).", "r²SCAN single point with band energies (14 atoms, 48 k-points, bands at 14 k-points): 31 s on 4 vCPUs (AMD EPYC 7R43).", "r²SCAN+SOC single point with band energies (14 atoms, 48 k-points, with a search for the band edges over many further k-points): 18 s on 16 vCPUs (Intel Xeon).", "Together these used 11 vCPU-minutes."]}}